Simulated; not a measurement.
{"formula": "Pb2ZrTiO6", "space_group": "R3m", "property": "point defect", "of": {"defect": "Sb on Ti's site"}, "method": {"name": "r²SCAN supercell at one k-point, searched from several starting structures in PBEsol, corrected for its size, and set against HSE06's band edges, with the energies of the states that are stable or nearly so from a larger supercell of 130 atoms", "program": "VASP 6.6.1, with our DFT code for the band edges and the permittivity, and pydefect 0.10.1 for the correction", "known_error": "Twenty donors' levels were 0.15 eV from measured ones on average, but the seven deeper than 0.1 eV were 0.4 off and the worst 1.4; formation energies were 0.5 eV off for Schottky and Frenkel pairs, nearly all in halides, and a like calculation of neutral oxygen vacancies was 0.8 eV off; those tests had no larger supercell."}, "notes": ["Charges from +1 to −1 were calculated, in a supercell of 60 atoms whose images lie 10.0 Å apart. There, at one mean-value k-point, away from Γ, VASP relaxed 14 defect structures with PBEsol, and then, with r²SCAN, the best at each charge that the defect held. A relaxation stops, often at its first step in the second functional, once it is predicted to gain under 4 meV more in the first or 8 meV in the second, and that gain is counted. One that runs out of steps may have up to 50 meV left. The size correction (after Kumagai and Oba) uses a static permittivity of 30 to 171 by axis.", "Only the nearest neighbours are listed, so longer bonds may be left out. In such a compound of Pb and Ti, HSE06's gap may be too wide as well as too narrow, and the levels' depths err with it. The edges' error also passes into the formation energies of charged states, and of those with a shallow or localised carrier.", "The remaining notes are on the crystal's structure and ground state.", "In a wide-gap oxide of Ti, V, Nb, Ta, Mo or W, the gap in r²SCAN is typically 0 to 15% below the measured edge of absorption, by our tests."], "caution": "Some of these results are doubtful; see the notes after them.", "values": {"host_band_gap_eV": 3.88, "stable_charges": null, "transition_levels": [{"charges": "+1/0", "above_valence_band_eV": null, "below_conduction_band_eV": null}], "formation_energy_with_fermi_level_at_valence_band_top_eV": {"+1": -2.3, "0": null}, "formation_energy_with_fermi_level_in_mid_gap_eV": -0.36, "growth_for_these_energies": {"favours_the_defect": "most", "chemical_potentials_from_elements_at_0_K_eV": {"Sb": -0.06, "Ti": -5.35}, "in_equilibrium_with": ["the phases into which the crystal would decompose, in its place", "solid PbO from the Materials Project", "solid ZrO₂ from the Materials Project", "solid PbTiO₃ from the Materials Project", "solid Pb₃Sb₂ from Alexandria", "solid Pb₄Zr₂Sb₂O₁₃ from the Materials Project"]}, "unpaired_electrons": {"+1": 0, "0": 1}}, "structure": {"cell": {"a": 5.735, "c": 14.245}, "sites": [["Pb", "3a", 0, 0, 0], ["Pb", "3a", 0, 0, 0.4975], ["Zr", "3a", 0, 0, 0.7296], ["Ti", "3a", 0, 0, 0.2297], ["O", "9b", 0.1667, 0.8333, 0.2936], ["O", "9b", 0.1768, 0.8232, 0.7987]], "relaxed_in": "r²SCAN", "starting_structure": "a calculated one from the Materials Project"}, "ground_state": {"method": "r²SCAN", "program": "our DFT code", "energy_above_hull_meV_per_atom": 31, "magnetic_order": "none"}, "notes_on_the_results": {"notes": ["Aligned by the mean electrostatic potential, HSE06's valence-band top lies 0.43 eV below r²SCAN's, and its conduction-band bottom 0.46 eV above r²SCAN's, whose gap is 2.99 eV with the supercell's settings. These values leave out spin–orbit coupling, which narrows the ground state's gap by 0.04 eV. Unless it is said below, a deep level stays put while those edges move, so its depth changes by that edge's shift.", "With r²SCAN, VASP also relaxed the states that are stable or nearly so in a larger supercell, of 130 atoms whose images lie 12.8 Å apart, and corrected them likewise. That changed their energies by +0.03 eV at +1, −0.08 eV at 0, −0.02 eV at 0 with the electron trapped and −0.11 eV at −1. The results include those changes, while the structures, the relaxation that follows a capture and any other state's energy are the first cell's. Counting from the valence-band top, the first cell alone gave (+1/−1) at 3.30 eV. Not all of that is settled.", "At a charge of +1, it has 6 O at 1.95 to 1.99 Å, where Ti had 6 O at 1.89 to 2.09 Å. At a charge of −1, it has 6 O at 2.09 to 2.35 Å, where Ti had 6 O at 1.89 to 2.09 Å.", "These energies put the crystal 31 meV per atom above its competing phases of other formulas, so it is taken as level with them, which narrows the chemical potentials' range or fixes them.", "The following capture's numbers are only for information, and aren't settled, since the energy of one of its two charges isn't. At a charge of 0 the defect can capture a hole from the valence-band top, which frees 3.43 eV. The atoms then move, by 3.3 amu^½ Å in mass-weighted distance, and give 0.70 eV to phonons, so the emission peaks at 2.73 eV. Of that relaxation, 0.26 eV is the correction for the cell's size, mostly for the ions' polarisation beyond it. The motion and its forces are only those within the cell. By the forces that set off that motion, the phonons' mean energy is 78 meV, and so the Huang–Rhys factor is 9.0. That makes the band 0.55 eV wide at half its height in the cold, and 0.58 eV at 300 K. The two states' parabolas cross 2.6 eV up, which is the classical barrier to capture without light. Any error in HSE06's gap passes into these energies. This capture is at the level (+1/0), 3.43 eV above the valence-band top and 0.45 eV below the conduction-band bottom. That isn't among the levels above, since the state at a charge of 0 misses being stable by 0.20 eV where it comes nearest. In that state the electron traps itself. 83% of its orbital is on one Ti. The Ti's 6 bonds to O, of 1.90 to 2.10 Å, lengthen by between 0.01 and 0.13 Å.", "At a charge of −1, but for the move of the conduction-band bottom to HSE06's, electrons are bound hardly more deeply than in the perfect crystal, if at all, and may lie on the host. So that charge isn't counted. The charge 0 misses being stable by 0.20 eV. But its electron is taken to move with the conduction-band bottom from r²SCAN to HSE06, which adds 0.46 eV, while those at −1 aren't, in much the same structure. So it may be stable, and its energy and levels aren't settled. Whether a charge more negative than 0 is stable isn't known, since that turns on an energy that this method can't give.", "These numbers aren't settled, and are only for information. The charges that came out stable are +1 and −1. With the Fermi level at the valence-band top, the formation energy came out at 1.13 eV at a charge of 0 and 4.17 eV at −1. A localised carrier's energy is from an orbital of the distorted cell without it, and moves with its band edge from r²SCAN to HSE06. Counted from the valence-band top, the runs put the level (+1/−1) at 3.23 eV.", "O₂ is taken as no richer than at 1000 K and 1 bar, and all else is at 0 K. With the Fermi level less than 2.30 eV above the valence-band top its energy is below zero, so it would form until it had pushed the Fermi level back.", "This defect has no settled list of stable charges in r²SCAN, HSE06 or DD-RSH-CAM, so the functionals aren't compared on those, or on whether it has donor or acceptor levels. The one level that can be compared is (+1/0): HSE06 and DD-RSH-CAM put it 82% and 69% of the way up their gaps, and differ by 13% of the gap. Levels that aren't settled in r²SCAN, HSE06 or DD-RSH-CAM are left out of this comparison, and the functionals may differ more on those. These results aren't independent: each hybrid starts from r²SCAN's structures and spins and tries no other charge, and r²SCAN takes HSE06's band edges.", "The remaining notes are on the crystal's structure and ground state.", "Another structure of this formula, one from the Materials Project in space group P4mm, lies 10 meV per atom below the crystal."]}, "run_times": {"this_property": ["Our DFT code, r²SCAN single point (10 atoms, 4×4×4 k-mesh): 6 s on 4 vCPUs (AMD EPYC).", "Our DFT code, HSE06 single point with band energies (10 atoms, 50 k-points, bands at 3 k-points): 34 s on 16 vCPUs (AMD EPYC).", "Our DFT code, r²SCAN single point with band energies (10 atoms, 5×5×5 k-mesh, bands at 4 k-points): 7 s on 4 vCPUs (AMD EPYC).", "Our DFT code, r²SCAN DFPT Γ-point phonons, permittivity and Born charges with their ground state (10 atoms, 4×4×4 k-mesh, further k-points of its own for the field's response): 17 s on 16 vCPUs (AMD EPYC).", "Our DFT code, r²SCAN DFPT Γ-point phonons with their ground state (10 atoms, 320 k-points): 36 s on 16 vCPUs (AMD EPYC).", "pydefect, finite-size charge corrections, 21 runs: 2 to 3 s each on 4 vCPUs, summing to 46 s.", "Its runs, timed or not, include those on the perfect crystal, and any on an element, but not those behind its hull of competing phases."]}}